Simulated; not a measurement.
{"formula": "Sc2HfPt9", "space_group": "P4/mmm", "property": "relaxed structure and formation energy", "method": {"name": "r²SCAN", "program": "our DFT code", "known_error": "On alloys and other crystals with few anions or none in our tests, it missed measured formation enthalpies by 0.05 eV per atom and volumes by 1.5% on average. Its competing phases and elements may have used any of our builds. Put on one zero, their energies agreed within 0.13 meV per atom in nine of ten, but about one magnetic run in fifty ended in another state."}, "notes": ["A learned potential took the relaxation's first steps, and DFT finished it. No distortion of lower symmetry was looked for, except any that an order of spins or orbitals brings, so the crystal may be unstable against one.", "The values with spin–orbit coupling rest on a further run, with no atom moved. All the others leave it out. In our tests on six compounds, our DFT code and VASP differed by 0.01 eV per atom on average in the coupling's effect on the formation energy.", "The hull is built from a list of measured and predicted phases of these elements, in the same method. Most of those were relaxed by a learned potential and then loosely by DFT, which in a few left the potential's cell as it was.", "In our tests the cohesive energies of 22 transition metals missed by 0.4 eV per atom on average, and a compound carries its elements' errors in proportion.", "The states at the Fermi level are averaged over about 0.1 eV.", "A label such as Pt1 counts that element's sites, in the structure's order.", "The formation energy is relative to hcp Sc (ferromagnetic in r²SCAN, unlike the real metal; the moments lower that metal by about 40 meV per Sc atom), hcp Hf and fcc Pt.", "Our list of phases has no other structure of this formula, so none was compared."], "values": {"formation_energy_eV_per_atom": -1.141, "energy_above_hull_meV_per_atom": 0, "cohesive_energy_eV_per_atom": 6.6, "band_gap_eV": 0.0, "states_at_fermi_level_per_eV_per_atom": 0.55, "unenhanced_sommerfeld_coefficient_mJ_per_K2_per_mol_of_atoms": 1.29, "density_g_per_cm3": 17.67, "volume_Å3_per_atom": 15.85, "magnetic_order": "none", "formation_energy_with_spin_orbit_eV_per_atom": -1.11, "band_gap_with_spin_orbit_eV": 0.0, "states_at_fermi_level_with_spin_orbit_per_eV_per_atom": 0.6, "dimensions_of_bonding": 3, "is_polar": false, "nearest_neighbours_Å": {"Sc–Pt": 2.8, "Hf–Pt": 2.82, "Pt–Pt": 2.82}, "neighbours": {"Sc": "12 Pt (4 at 2.80, 4 at 2.82 and 4 at 2.84 Å) [cuboctahedron]", "Hf": "12 Pt at 2.82 Å [cuboctahedron]", "Pt1": "8 Pt at 2.82 Å and 4 Hf at 2.82 Å [cuboctahedron]", "Pt2": "4 Sc at 2.80 Å and 8 Pt at 2.82 Å [cuboctahedron]", "Pt3": "8 Pt at 2.82 Å and 4 Sc at 2.82 Å [cuboctahedron]", "Pt4": "2 Hf at 2.82 Å, 8 Pt at 2.82 Å and 2 Sc at 2.84 Å [cuboctahedron]"}, "shortest_distances_of_other_pairs_Å": {"Sc–Sc": 3.92, "Hf–Hf": 3.99}, "lowest_mixture_of_other_formulas": [{"formula": "ScHfPt6", "space_group": "P4/mmm", "share_of_atoms": 0.667, "formation_energy_eV_per_atom": -1.152, "structure_is_from": "Alexandria"}, {"formula": "ScPt3", "space_group": "Pm-3m", "share_of_atoms": 0.333, "formation_energy_eV_per_atom": -1.119, "structure_is_from": "the Materials Project"}], "energy_above_that_mixture_meV_per_atom": 0}, "structure": {"cell": {"a": 3.988, "c": 11.955}, "sites": [["Sc", "2g", 0, 0, 0.3359], ["Hf", "1a", 0, 0, 0], ["Pt", "1c", 0.5, 0.5, 0], ["Pt", "2e", 0, 0.5, 0.5], ["Pt", "2h", 0.5, 0.5, 0.3331], ["Pt", "4i", 0, 0.5, 0.1664]], "relaxed_in": "r²SCAN", "before_relaxation": {"source": "a calculated one from the Alexandria database", "space_group": "P4/mmm", "cell": {"a": 4.016, "c": 12.042}, "sites": [["Sc", "2g", 0, 0, 0.3359], ["Hf", "1a", 0, 0, 0], ["Pt", "1c", 0.5, 0.5, 0], ["Pt", "2e", 0, 0.5, 0.5], ["Pt", "2h", 0.5, 0.5, 0.333], ["Pt", "4i", 0, 0.5, 0.1661]]}}, "notes_on_the_results": {"notes": ["The relaxed crystal is itself among the listed phases, one from Alexandria.", "No lower state came from starting with parallel spins."]}, "run_times": {"relaxation_and_ground_state": ["The learned potential PET-MAD, first guess at the structure, which DFT may not use (12 atoms): 15 s on 4 vCPUs (AMD EPYC).", "Our DFT code, r²SCAN single point, 5 runs (12 atoms): from 13 s (243 k-points, light settings) to 26 s (486 k-points) on 4 vCPUs (AMD EPYC), summing to 95 s.", "Our DFT code, r²SCAN relaxation, 2 runs (12 atoms, 4 steps): 10 s (196 k-points) and 13 s (486 k-points) on 16 vCPUs (AMD EPYC).", "Our DFT code, r²SCAN single point with band energies (12 atoms, 256 k-points, bands at 126 k-points): 13 s on 16 vCPUs (AMD EPYC).", "Our DFT code, r²SCAN single point with density of states (12 atoms, 150 k-points, 1,200-point k-mesh for the density of states): 13 s on 16 vCPUs (AMD EPYC).", "Our DFT code, r²SCAN+SOC single point with density of states (12 atoms, 150 k-points, 1,200-point k-mesh for the density of states): 38 s on 16 vCPUs (AMD EPYC).", "Together these used 31 vCPU-minutes."]}}